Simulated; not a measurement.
{"property": "hyperfine couplings of a paramagnetic defect, as ESR and ENDOR would see them", "host": "cubic BN", "formula": "BN", "defect": "B on a site of N", "symbol": "B_N", "charge": 3, "spin_S": "1/2", "method": "Every coupling is calculated by DFT, and not measured, in the plane-wave PAW program VASP 6.6.1 (a patched build), with the tensors as in Szász, Hornos, Marsman and Gali (Phys. Rev. B 88, 075202). Each is under its method's name: the screened hybrid HSE06; DD-PBE0, an unscreened hybrid with a share of 1/ε∞ = 0.224 of exact exchange (with ε∞ from r²SCAN in our DFT code); the meta-GGA r²SCAN; or the GGA PBEsol. With less exact exchange a trapped carrier tends to spread further. The cell has 216 sites, on r²SCAN's lattice from our DFT code, with the Γ point alone, a cutoff of 400 eV and the PAW files B and N. The starting structure and the spin came from an earlier search over sites, shapes and spins, in r²SCAN and HSE06 in our DFT code. HSE06 relaxed it at that spin, aiming at forces under 0.05 eV/Å. Each method was then made self-consistent at that one structure and spin, from HSE06's orbitals. The contact term includes VASP's perturbative term for the core's polarisation at B and N, which VASP finds with a GGA's potential in every method. The calculation is scalar-relativistic, with no spin–orbit coupling, and so has no g shift and no orbital term. It has no vibrations either. Nuclear spins, moments and abundances are from EasySpin's table, after Stone (IAEA INDC(NDS)-0658 and 0650).", "lab_check": "For nuclei other than transition-metal guests' own, the method passed its check against 73 measured couplings of 45 centres: HSE06's median error in a coupling's size was 7%, with 65 within 30%. DD-PBE0's was 7%, r²SCAN's 10% and PBEsol's 19%. HSE06's median error in 16 measured quadrupole couplings' sizes was 8%, and 58 of 71 centres had the point group of their source's model. Signs weren't checked, and many of the measured values were read from abstracts or from others' tables. Another 8 measured centres have no finished calculation.", "known_error": "In tests in HSE06 on a few centres, the largest coupling of the atom with the most spin changed by up to 7% in a cell twice as large (5 centres, in SiC, AlN, Si₃N₄ and HfO₂), by up to 3% with a higher cutoff and finer grids (9 centres), and by under 1% when relaxed further (10). In the first two of those tests, weaker couplings changed by up to 11% and 6%. All of those were at the Γ point. For five more centres in smaller cells of InGaZnO₄, In₂O₃ and ZnO, three of them at a mean-value point, the higher cutoff and finer grids changed none by over 4%. In narrower gaps the spin reaches further, and the errors are larger: for Se⁺ in Si, in PBEsol, 512 sites on a mesh changed the nearest Si's coupling by about 20%, and a weaker one by over a factor of two. Each PAW file was tested on a few small radicals or free ions, against all-electron X2C in PySCF in the same functional, with the coupling's operator by our own code. Each isotope below has VASP's error in a for the worst test with s-like spin, and for the worst with pure p or d spin, whose a comes from polarisation alone, where there was such a test. Those errors are percentages of the all-electron HSE06 value, and a positive one lies on the side away from zero. With p or d spin, much of r²SCAN's and PBEsol's difference from HSE06 in a is this error in the core's treatment, so b and the atoms' spins compare the functionals more fairly. The field gradients weren't tested in that way. Quadrupole couplings of B, Zn, Ga, Ge and In may be somewhat off. Searching 47 defects again, with three times the random moves, found a state that was over 0.1 eV lower at 5 of their 154 stable charges (3%), all in oxides.", "definitions": "Couplings are for H = S·A·I, with the state's whole spin S, and include the sign of the isotope's magnetic moment. The isotropic part a is the contact term. The axial part b is half of the dipolar principal value of largest size, so an axial tensor has a + 2b along its axis and a − b across it. At g = 2, 28.0 MHz splits a line by 1 mT. Vzz is the electric field gradient's principal value of largest size, and η is |Vxx − Vyy|/|Vzz|. In the methods other than HSE06, b and Vzz are from the principal values whose axes lie nearest to HSE06's. An atom's spin is the net spin, in electrons, of all the space that is nearer to it than to any other atom, so a vacancy's is shared among its neighbours. The parts by angular momentum are those within its PAW sphere, which misses much of a diffuse orbital and can take in some of a neighbour's. Places are in Å from the defect's middle. They and the axes are in the Cartesian frame of the primitive cell below. A small v is a vacancy.", "notes": ["In the search this charge was never the lowest, at any Fermi level in the gap, so it would be seen only out of equilibrium, as after light or irradiation."], "structure_in_HSE06": {"in_words": "One B lies 0.99 Å from a 4-fold site of N, with 3 N at 1.58 to 2.02 Å and 3 B at 1.67 to 1.87 Å. Of the host's other atoms, these have drawn apart: N–B from 1.56 to 2.12 Å.", "atoms_as_element_x_y_z_spin": ["B 0.00 0.00 0.00 0.32", "N 0.49 0.98 -1.14 0.00", "B -0.37 0.36 1.59 0.13", "N -1.20 1.11 0.46 0.03", "B -0.43 -1.61 -0.51 0.18", "B 1.73 0.43 -0.55 0.02", "N -1.31 -0.66 -1.39 0.11", "B -0.33 2.12 -0.40 0.00"]}, "spin_on_all_atoms_by_element": {"HSE06": {"B": 0.74, "N": 0.26}, "DD-PBE0": {"B": 0.73, "N": 0.26}, "r²SCAN": {"B": 0.73, "N": 0.27}, "PBEsol": {"B": 0.71, "N": 0.29}}, "isotopes": {"¹¹B": {"I": "3/2", "γ/2π_MHz/T": 13.663, "Q_barn": 0.04059, "natural_abundance_percent": 80.1, "tests_on_radicals": {"with s-like spin": {"all_electron_a_in_HSE06_MHz": 375, "VASP's_error_percent": {"HSE06": 1, "r²SCAN": 2, "PBEsol": 4}}, "with pure p spin": {"all_electron_a_in_HSE06_MHz": -22.0, "VASP's_error_percent": {"HSE06": 99, "r²SCAN": -81, "PBEsol": 5}}, "VASP's_error_in_b_in_HSE06_percent": 2}}, "¹⁴N": {"I": "1", "γ/2π_MHz/T": 3.078, "Q_barn": 0.02044, "natural_abundance_percent": 99.632, "tests_on_radicals": {"with s-like spin": {"all_electron_a_in_HSE06_MHz": 127, "VASP's_error_percent": {"HSE06": 2, "r²SCAN": 13, "PBEsol": 5}}, "with pure p spin": {"all_electron_a_in_HSE06_MHz": 26.2, "VASP's_error_percent": {"HSE06": 6, "r²SCAN": 67, "PBEsol": 22}}, "VASP's_error_in_b_in_HSE06_percent": 3}}}, "about_the_shells": "No symmetry was imposed on the runs. The approximate point group has those of the crystal's operations that keep the nearby atoms within 0.07 Å (0.2 Å in a flexible network, if its bonds match), and the main spins and their couplings within 15%, in HSE06 or on a mesh if one was run. Spins and tensors are averaged over it, since the supercell and its k-point often have less symmetry than the defect. Where they split like nuclei by more than that, the group found is too low. A shell is the nuclei of one element that lie about as far from the defect's middle and whose principal values match within about 5% of the largest, by symmetry or by chance. Its values are their mean, and its place, neighbours and axis are those of one of them. Only the defect's own atoms, those with the most spin and the most strongly coupled are given, and none that lies nearly as close to the defect's image in the next cell. The values are for one frozen structure, whose spin can be gathered on fewer atoms than ESR finds. A real centre that hops or tunnels between like distortions shows their average, and one on another of the host's sites may differ.", "approximate_point_group": "C1", "shells": [{"nucleus": "¹¹B", "count": 1, "role": "the defect's own and the one with the most spin in HSE06", "place_Å": "0.00 0.00 0.00", "neighbours": "2 N at 1.58 to 1.70 Å and 3 B at 1.67 to 1.87 Å", "spin_on_each_atom": {"HSE06": 0.321, "DD-PBE0": 0.32, "r²SCAN": 0.316, "PBEsol": 0.302}, "spin_in_its_sphere_in_HSE06": {"s": 0.016, "p": 0.236}, "isotropic_a_MHz": {"HSE06": 29.3, "DD-PBE0": 28.8, "r²SCAN": 53.0, "PBEsol": 26.4}, "core's_part_of_a_in_HSE06_MHz": -45.4, "axial_b_MHz": {"HSE06": 33.3, "DD-PBE0": 33.1, "r²SCAN": 34.1, "PBEsol": 29.5}, "principal_values_in_HSE06_MHz": [95.8, -5.96, -2.07], "axis_of_b_in_HSE06": "0.39 0.63 0.67", "quadrupole_coupling_eQVzz/h_MHz": {"HSE06": 2.24, "DD-PBE0": 2.23, "r²SCAN": 2.22, "PBEsol": 2.13}, "η_in_HSE06": 0.08}, {"nucleus": "¹¹B", "count": 1, "place_Å": "-0.43 -1.61 -0.51", "from_the_nearest_atom_with_the_most_spin_Å": 1.74, "neighbours": "3 N at 1.52 to 1.57 Å and 1 B at 1.74 Å", "spin_on_each_atom": {"HSE06": 0.184, "DD-PBE0": 0.183, "r²SCAN": 0.181, "PBEsol": 0.167}, "spin_in_its_sphere_in_HSE06": {"s": 0.014, "p": 0.127}, "isotropic_a_MHz": {"HSE06": 44.9, "DD-PBE0": 44.4, "r²SCAN": 56.2, "PBEsol": 36.3}, "core's_part_of_a_in_HSE06_MHz": -21.8, "axial_b_MHz": {"HSE06": 18.0, "DD-PBE0": 17.9, "r²SCAN": 18.3, "PBEsol": 16.0}, "principal_values_in_HSE06_MHz": [80.9, 27.9, 25.8], "axis_of_b_in_HSE06": "0.52 0.67 0.53", "quadrupole_coupling_eQVzz/h_MHz": {"HSE06": 0.94, "DD-PBE0": 0.93, "r²SCAN": 0.91, "PBEsol": 0.8}, "η_in_HSE06": 0.34}, {"nucleus": "¹¹B", "count": 1, "place_Å": "-0.37 0.36 1.59", "from_the_nearest_atom_with_the_most_spin_Å": 1.67, "neighbours": "3 N at 1.48 to 1.60 Å and 1 B at 1.67 Å", "spin_on_each_atom": {"HSE06": 0.128, "DD-PBE0": 0.126, "r²SCAN": 0.125, "PBEsol": 0.11}, "spin_in_its_sphere_in_HSE06": {"s": 0.011, "p": 0.082}, "isotropic_a_MHz": {"HSE06": 36.5, "DD-PBE0": 36.1, "r²SCAN": 43.9, "PBEsol": 29.4}, "core's_part_of_a_in_HSE06_MHz": -14.1, "axial_b_MHz": {"HSE06": 12.5, "DD-PBE0": 12.4, "r²SCAN": 12.5, "PBEsol": 10.6}, "principal_values_in_HSE06_MHz": [61.5, 24.8, 23.3], "axis_of_b_in_HSE06": "-0.54 0.46 0.70", "quadrupole_coupling_eQVzz/h_MHz": {"HSE06": 1.74, "DD-PBE0": 1.73, "r²SCAN": 1.74, "PBEsol": 1.59}, "η_in_HSE06": 0.93}, {"nucleus": "¹⁴N", "count": 1, "place_Å": "-1.31 -0.66 -1.39", "from_the_nearest_atom_with_the_most_spin_Å": 2.02, "neighbours": "4 B at 1.55 to 1.58 Å", "spin_on_each_atom": {"HSE06": 0.108, "DD-PBE0": 0.108, "r²SCAN": 0.107, "PBEsol": 0.105}, "spin_in_its_sphere_in_HSE06": {"s": 0.011, "p": 0.077}, "isotropic_a_MHz": {"HSE06": 30.4, "DD-PBE0": 30.0, "r²SCAN": 33.3, "PBEsol": 26.7}, "core's_part_of_a_in_HSE06_MHz": -5.76, "axial_b_MHz": {"HSE06": 6.55, "DD-PBE0": 6.54, "r²SCAN": 6.68, "PBEsol": 6.25}, "principal_values_in_HSE06_MHz": [43.4, 23.8, 23.8], "axis_of_b_in_HSE06": "0.65 0.10 0.75", "quadrupole_coupling_eQVzz/h_MHz": {"HSE06": 0.8, "DD-PBE0": 0.8, "r²SCAN": 0.8, "PBEsol": 0.79}, "η_in_HSE06": 0.44}, {"nucleus": "¹¹B", "count": 1, "place_Å": "-2.19 -1.58 -2.28", "from_the_nearest_atom_with_the_most_spin_Å": 3.53, "neighbours": "4 N at 1.54 to 1.55 Å", "spin_on_each_atom": {"HSE06": 0.029, "DD-PBE0": 0.029, "r²SCAN": 0.03, "PBEsol": 0.03}, "spin_in_its_sphere_in_HSE06": {"s": 0.004, "p": 0.022}, "isotropic_a_MHz": {"HSE06": 16.8, "DD-PBE0": 16.8, "r²SCAN": 19.0, "PBEsol": 14.9}, "core's_part_of_a_in_HSE06_MHz": -3.52, "axial_b_MHz": {"HSE06": 4.09, "DD-PBE0": 4.1, "r²SCAN": 4.23, "PBEsol": 4.02}, "principal_values_in_HSE06_MHz": [25.0, 12.8, 12.7], "axis_of_b_in_HSE06": "0.56 0.62 0.55", "quadrupole_coupling_eQVzz/h_MHz": {"HSE06": 0.65, "DD-PBE0": 0.65, "r²SCAN": 0.64, "PBEsol": 0.61}, "η_in_HSE06": 0.14}, {"nucleus": "¹¹B", "count": 1, "place_Å": "-0.37 0.22 -2.28", "from_the_nearest_atom_with_the_most_spin_Å": 2.32, "neighbours": "4 N at 1.53 to 1.61 Å", "spin_on_each_atom": {"HSE06": 0.011, "DD-PBE0": 0.011, "r²SCAN": 0.011, "PBEsol": 0.011}, "spin_in_its_sphere_in_HSE06": {"s": 0.003, "p": 0.006}, "isotropic_a_MHz": {"HSE06": 13.9, "DD-PBE0": 13.9, "r²SCAN": 15.0, "PBEsol": 13.8}, "core's_part_of_a_in_HSE06_MHz": -0.66, "axial_b_MHz": {"HSE06": 1.47, "DD-PBE0": 1.47, "r²SCAN": 1.45, "PBEsol": 1.39}, "principal_values_in_HSE06_MHz": [16.8, 13.3, 11.6], "axis_of_b_in_HSE06": "0.06 -0.08 0.99", "quadrupole_coupling_eQVzz/h_MHz": {"HSE06": 1.18, "DD-PBE0": 1.17, "r²SCAN": 1.18, "PBEsol": 1.09}, "η_in_HSE06": 0.58}, {"nucleus": "¹⁴N", "count": 1, "place_Å": "-1.20 1.11 0.46", "from_the_nearest_atom_with_the_most_spin_Å": 1.7, "neighbours": "5 B at 1.58 to 1.71 Å", "spin_on_each_atom": {"HSE06": 0.035, "DD-PBE0": 0.034, "r²SCAN": 0.036, "PBEsol": 0.028}, "spin_in_its_sphere_in_HSE06": {"s": 0.003, "p": 0.022}, "isotropic_a_MHz": {"HSE06": 7.39, "DD-PBE0": 7.21, "r²SCAN": 9.19, "PBEsol": 5.76}, "core's_part_of_a_in_HSE06_MHz": -1.74, "axial_b_MHz": {"HSE06": 2.34, "DD-PBE0": 2.31, "r²SCAN": 2.46, "PBEsol": 1.83}, "principal_values_in_HSE06_MHz": [12.1, 5.07, 5.04], "axis_of_b_in_HSE06": "0.87 -0.48 0.10", "quadrupole_coupling_eQVzz/h_MHz": {"HSE06": 2.22, "DD-PBE0": 2.22, "r²SCAN": 2.24, "PBEsol": 2.15}, "η_in_HSE06": 0.4}, {"nucleus": "¹⁴N", "count": 1, "place_Å": "0.59 1.20 2.33", "from_the_nearest_atom_with_the_most_spin_Å": 2.69, "neighbours": "4 B at 1.48 to 1.58 Å", "spin_on_each_atom": {"HSE06": 0.031, "DD-PBE0": 0.031, "r²SCAN": 0.032, "PBEsol": 0.032}, "spin_in_its_sphere_in_HSE06": {"s": 0.002, "p": 0.021}, "isotropic_a_MHz": {"HSE06": 4.46, "DD-PBE0": 4.35, "r²SCAN": 5.73, "PBEsol": 3.25}, "core's_part_of_a_in_HSE06_MHz": -1.72, "axial_b_MHz": {"HSE06": 2.08, "DD-PBE0": 2.08, "r²SCAN": 2.22, "PBEsol": 2.07}, "principal_values_in_HSE06_MHz": [8.62, 2.4, 2.37], "axis_of_b_in_HSE06": "0.01 0.63 0.78", "quadrupole_coupling_eQVzz/h_MHz": {"HSE06": 0.29, "DD-PBE0": 0.29, "r²SCAN": 0.29, "PBEsol": 0.28}, "η_in_HSE06": 0.89}], "agreement_between_methods": {"about": "Each is against HSE06. The overlap is 1 − Σ|s − s′|/Σ(|s| + |s′|) over all atoms, and is 1 where their spins are the same. The counts and the mean are over the shells above that have a principal value of 5 MHz or more in HSE06, and the mean is of the changes' sizes, in the principal value whose axis lies nearest to that of HSE06's largest. DD-PBE0 has nearly HSE06's share of exact exchange in this host, so their agreement is little test.", "DD-PBE0": {"overlap_of_the_atoms'_spins": 1.0, "shells_with_the_same_sign_of_a": "8 of 8", "same_strongest_shell": true, "mean_change_in_the_largest_principal_value_percent": 1}, "r²SCAN": {"overlap_of_the_atoms'_spins": 0.98, "shells_with_the_same_sign_of_a": "8 of 8", "same_strongest_shell": true, "mean_change_in_the_largest_principal_value_percent": 14}, "PBEsol": {"overlap_of_the_atoms'_spins": 0.94, "shells_with_the_same_sign_of_a": "8 of 8", "same_strongest_shell": true, "mean_change_in_the_largest_principal_value_percent": 13}}, "host_crystal": {"space_group": "F-43m", "primitive_cell_Å": ["1.8049 -1.8049 0.0000", "-1.8049 0.0000 -1.8049", "1.8049 1.8049 0.0000"], "supercell_matrix": [[-3, 0, 3], [-3, 0, -3], [-3, -6, -3]], "nearest_image_Å": 10.8}, "run_times": ["a rough start in PBEsol or PBEsol+U, an HSE06 relaxation, and the couplings in HSE06 and then in the three other methods, in VASP (216 atoms): 2,055 s on 16 vCPUs (AMD EPYC)."]}